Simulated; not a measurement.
{"formula": "SeBr3Cl", "space_group": "Pmn2_1", "property": "band gap", "method": {"name": "HSE06, without phonons or spin–orbit coupling, but for the values that name the coupling", "program": "dft", "known_error": "In our tests on 150 semiconductors to which it gave 1 to 4 eV, HSE06 missed the measured gap by 0.3 eV on average, and was up to about 1 eV too narrow in ionic ones."}, "notes": ["In our tests on 16 gaps under 4 eV, HSE06 with the coupling was 0.2 eV narrower than measured on average, and it can be 1 eV narrower in an ionic crystal.", "Coordinates of k are in the reciprocal axes of the conventional cell."], "caution": "The crystal's structure or ground state is in some doubt; see the notes after the results.", "values": {"band_gap_eV": 2.25, "gap_type": "indirect", "valence_top_at": "zone-boundary point k = (0.5, 0.5, 0.5)", "conduction_bottom_at": "zone-boundary point k = (0, 0.5, 0)", "least_direct_gap_eV": 2.71, "least_direct_gap_at": "Γ", "band_gap_with_spin_orbit_eV": 2.16}, "structure": {"cell": {"a": 8.898, "b": 8.281, "c": 4.295}, "sites": [["Se", "2a", 0, 0.1874, 0], ["Br", "2a", 0, 0.8419, 0.1428], ["Br", "4b", 0.222, 0.1923, 0.3173], ["Cl", "2a", 0, 0.4467, 0.8815]], "relaxed_in": "r²SCAN+rVV10", "starting_structure": "a calculated one from the Alexandria database"}, "ground_state": {"method": "r²SCAN+rVV10", "program": "dft", "energy_above_hull_meV_per_atom": 49, "band_gap_eV": 1.69, "magnetic_order": "none"}, "notes_on_the_results": {"notes": ["The gap with spin–orbit coupling is HSE06's, less the 0.09 eV that the coupling takes from the gap in r²SCAN on this structure.", "The remaining notes are on the crystal's structure and ground state.", "The crystal's relaxation moved far from the starting structure."]}, "run_times": {"this_property": ["HSE06 single point with band energies (10 atoms, 32 k-points, bands at 1 k-point): 19 s on 16 vCPUs (Intel Xeon).", "r²SCAN single point, 2 runs (10 atoms): 9 s (32 k-points) and 18 s (126 k-points) on 4 vCPUs (Intel Xeon).", "r²SCAN single point with band energies, 2 runs (10 atoms, 32 k-points): 17 s (bands at 30 k-points) and 26 s (bands at 68 k-points) on 4 vCPUs (Intel Xeon).", "r²SCAN+SOC single point with band energies (10 atoms, 32 k-points, with a search for the band edges over many further k-points): 63 s on 16 vCPUs (Intel Xeon).", "Together these used 27 vCPU-minutes.", "Of these, the runs added for a study of the band edges with spin–orbit coupling (methods run: r²SCAN, r²SCAN+SOC) used 21 vCPU-minutes.", "A calculation may also rest on runs that weren't added for it."]}}